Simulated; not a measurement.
{"formula": "PbZrO3", "space_group": "R-3", "property": "refractive index and optical absorption", "method": {"name": "r²SCAN+rVV10 by independent particles, moved to HSE06's gap, without excitons, local fields, phonons or spin–orbit coupling", "program": "dft", "known_error": "In our tests on 54 crystals with direct gaps over 1.2 eV, it missed the refractive index measured below the gap by 3% on average, while Abbe numbers were about a quarter too high, and absorption near the edge was often only half the measured."}, "notes": ["Local fields would lower the index and the absorption most for light polarised perpendicular to its layers. In our tests on four layered semiconductors, that index less the one within the layers was 0.2 to 0.6 too high, so a large birefringence may be half the real one, and a small one many times too small or of the wrong sign.", "The onsets share the error of HSE06's gap. In our tests on 56 compounds of Tl, Pb or Bi, HSE06 without spin–orbit coupling missed the measured gap by 0.5 eV on average, and was usually too wide.", "Coordinates of k are in the reciprocal axes of the conventional cell.", "The remaining notes are on the crystal's structure and ground state.", "The gap in r²SCAN+rVV10 is typically 20 to 30% too narrow, by our tests.", "With spin–orbit coupling a gap in r²SCAN+rVV10 is usually too narrow, so it needn't be nearer the real one than the gap without."], "caution": "Some of these results are doubtful; see the notes after them.", "structure": {"cell": {"a": 5.561, "c": 18.403}, "sites": [["Pb", "6c", 0, 0, 0.1203], ["Zr", "6c", 0, 0, 0.3367], ["O", "18f", 0.0042, 0.3652, 0.939]], "relaxed_in": "r²SCAN+rVV10", "starting_structure": "a calculated one from the Alexandria database"}, "values": {"refractive_index_at_long_wavelengths": 2.17, "electronic_permittivity": 4.69, "refractive_index_at_589_nm": 2.24, "refractive_index_at_589_nm_by_polarisation": {"across c": 2.27, "along c": 2.18}, "birefringence_at_long_wavelengths": 0.083, "birefringence_at_589_nm": 0.087, "abbe_number": 22, "onset_of_direct_absorption_at_1_per_μm_eV": 4.64, "onset_above_band_gap_eV": 0.77, "onset_of_direct_absorption_at_10_per_μm_eV": 4.66, "direct_absorption_at_589_nm_per_μm": 0, "efficiency_of_an_ideal_solar_cell_0.5_μm_thick_by_direct_absorption_percent": 0.0}, "measured": ["Measured on PbZrO3 (Pbam): electronic permittivity 4.8.", "Measured on PbZrO3 (Pbam): refractive index 2.18 (at 589 nm, middle principal value).", "Measured on PbZrO3 (Pbam): refractive index 2.16 (at 589 nm, least principal value).", "Measured on PbZrO3 (Pbam): refractive index 2.2 (at 589 nm, greatest principal value)."], "ground_state": {"method": "r²SCAN+rVV10", "program": "dft", "energy_above_hull_meV_per_atom": 89, "magnetic_order": "none"}, "notes_on_the_results": {"notes": ["Every transition is moved up by 0.73 eV, which makes the least direct gap 4.64 eV, as in HSE06. The band gap in HSE06 is 3.87 eV, and without phonons nothing is absorbed between the two.", "The transition across r²SCAN+rVV10's least direct gap, at a point near k = (0.18, −0.14, 1.5), is allowed: its Kane energy 2|p|²/m is 1.33 eV, as a mean over polarisations (0.14 across c and 3.7 along c).", "Up to 12 eV, the mean ε₂, smoothed, has peaks of 5.0 at 5.1 eV, 7.5 at 6.9 eV and 4.1 at 11.3 eV.", "Spin–orbit coupling, which is left out, narrows the least direct gap by 0.68 eV, and may move the onsets by as much.", "The remaining notes are on the crystal's structure and ground state.", "Another structure of this formula, a measured one (COD 2003071) in space group Pbam, lies 63 meV per atom below the crystal."]}, "run_times": {"this_property": ["HSE06 single point with band energies (10 atoms, 36 k-points, bands at 5 k-points): 14 s on 16 vCPUs (AMD EPYC).", "r²SCAN+rVV10 single point with independent-particle optics, 2 runs (10 atoms, 100 k-points): 19 s (1 k-point for the optics, 30 empty bands) and 7.7 min (44 empty bands) on 4 vCPUs (AMD EPYC).", "Together these used 36 vCPU-minutes."]}}